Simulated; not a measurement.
{"property": "migration barrier of a dopant or an impurity", "host": "ZnS", "host_structure": "zinc-blende", "guest": "Si", "defect": "interstitial Si", "charge": 4, "unpaired_electrons": 0, "choice_of_charge": "A rough first look in r²SCAN tried the charges +4, +2 and 0. This one was taken as the lowest of those over part of the gap. It needn't be the stable one at a given Fermi level.", "definition": "The highest point of the lowest path that was found on which the guest can travel without end in at least one direction, counted from the defect's lowest form (a form is a relaxed local minimum), at a fixed charge and spin. As for diffusion in equilibrium, the path needn't pass through that form, though a guest that starts there has to get out of it first. The guest may take a host atom's site while that atom stays beside it (within 3.3 Å for the lowest form, unless the path has a lower one, and about 4.7 Å on the way, or 0.3 Å more in the larger cell). It leaves out the energy to form the defect, and any trapping at others.", "method": "Plane-wave PAW DFT in our DFT code, on the host's r²SCAN lattice, with the supercell fixed and all atoms free. Forms were relaxed from many starts and joined by climbing-image elastic bands, in r²SCAN at 420 eV, in 64 sites with 2×2×2 k-points. The search then went on from its low forms and hops in 216 sites with one mean-value k-point. In all it took 117 relaxations and 89 bands in r²SCAN. r²SCAN's barrier is from single points on the deciding structures, at 520 eV with 2×2×2 k-points. HSE06's adds to each of those the change from r²SCAN to HSE06 in the 64-site cell, where both relaxed the forms and the bands. HSE06 had no search of its own. The barrier has no spin polarisation. Single points at 420 eV, with the searches' k-points, then tested the lowest form and the highest saddle against r²SCAN's triplet and, if that lay under 2.5 eV above, against a start with opposite spins. Warnings about magnetism can come from those. A charged cell has a uniform background, and no correction, which would nearly cancel in a barrier. There is no zero-point, thermal, spin–orbit or added dispersion term.", "known_errors": "Against measured barriers of interstitials, r²SCAN missed 13 in covalent semiconductors, mostly silicon, by 0.11 eV on average (at worst 0.75 too low); 5 of H, Li and He in TiO₂, SnO₂ and In₂O₃ by 0.42 eV on average (at worst 1.15 too low); and 10 loosely measured ones, most in nitrides, by 0.43 eV on average (at worst 1.15 too low). HSE06 did about as well. None was of a halogen or in HfO₂, ZrO₂ or Al₂O₃, and a measured barrier can include trapping or be along a harder direction. The search can miss a lower form or path. A second one, with other random starts and twice the effort, moved 3 of 97 barriers by over 0.1 eV. VASP, on the same structures, came within 0.02 eV of 18 r²SCAN barriers of closed-shell defects in hosts with a gap, on average, and 0.11 at worst.", "doubts": ["Some of these results are doubtful; see the notes after them."], "migration_barrier_eV": {"r2SCAN": 2.24, "HSE06": 2.34}, "r2SCAN_barrier_is_for_travel": "in all three dimensions", "directions": {"about": "These are r²SCAN's as relaxed, and those by extent count from form A. Directions and planes are in the conventional cell, and stand for their equivalents, which together may span more dimensions than one path does. All but the lowest had a lighter search, and so are upper bounds.", "r2SCAN_barriers_by_extent_of_travel_eV": {"in all three dimensions": 2.23}, "if_it_never_rests_on_a_host_site": {"r2SCAN_barrier_eV": 2.36, "from_a_form_whose_r2SCAN_energy_is_eV": 0.24, "which_is": "Si between the sites. Nearest to the guest are 4 S at 2.13 Å."}}, "path": {"about": "Structures and energies here are r²SCAN's as relaxed, before the final single points, and energies count from form A. A letter stands for all of a form's copies by symmetry, and a hop may be taken either way. Up to five of the lowest forms are listed, with those on the path. Other atoms than those named may lie well off their sites.", "forms": {"A": {"r2SCAN_energy_eV": 0.0, "is": "Si on a site of Zn, with a displaced Zn atom 3.0 Å from it. Nearest to the guest are 4 S at 2.15 to 2.18 Å."}, "B": {"r2SCAN_energy_eV": 0.24, "is": "Si between the sites. Nearest to the guest are 4 S at 2.13 Å."}, "C": {"r2SCAN_energy_eV": 1.81, "is": "Si between the sites, with a displaced Zn atom 3.4 Å from it. Nearest to the guest are 4 S at 2.14 to 2.20 Å."}, "D": {"r2SCAN_energy_eV": 1.9, "is": "Si between the sites. Nearest to the guest are 4 S at 2.12 to 2.19 Å."}, "E": {"r2SCAN_energy_eV": 2.89, "is": "Si between the sites. Nearest to the guest are 3 S at 2.19 to 2.20 Å and 1 Zn at 2.44 Å."}}, "hops": [{"hop": 1, "between": ["C", "A"], "largest_moves": "Si by 1.3 Å", "r2SCAN_energies_along_it_eV": [1.81, 2.03, 1.37, 0.21, 0.0]}, {"hop": 2, "between": ["D", "C"], "largest_moves": "Zn by 2.0 Å", "r2SCAN_energies_along_it_eV": [1.9, 2.0, 2.03, 2.02, 1.89, 1.81]}, {"hop": 3, "between": ["B", "D"], "largest_moves": "Si by 1.5 Å and Zn by 1.1 Å", "r2SCAN_energies_along_it_eV": [0.24, 0.43, 1.13, 1.85, 2.23, 2.0, 1.89], "is_the_highest": true}], "a_sequence_of_hops_that_repeats": [1, 2, 3, 3, 2, 1], "at_the_highest_saddle": "Nearest to the guest are 3 S at 2.08 to 2.11 Å."}, "r2SCAN_as_relaxed_by_sites_in_the_supercell_eV": {"64": 2.32, "216": 2.23, "64, for the larger cell's form and saddle": 2.32}, "structures": {"about": "The cells are the host's r²SCAN ones. The atoms are those within 4.5 Å of the guest, in Å from it, as r²SCAN relaxed them. The saddle needn't lie beside the lowest form.", "space_group": "F-43m (216)", "conventional_cell_ang": [[5.389, 0.0, 0.0], [0.0, 5.389, 0.0], [0.0, 0.0, 5.389]], "supercell_ang": [[0.0, -16.167, 0.0], [-16.167, 0.0, 0.0], [0.0, 0.0, -16.167]], "lowest_form": ["Si 0.00 0.00 0.00", "S -1.26 -1.19 1.26", "S 1.26 -1.19 -1.26", "S 1.22 1.33 1.22", "S -1.22 1.33 -1.22", "Zn 0.00 2.95 0.00", "Zn -2.75 -2.64 -0.09", "Zn 0.09 -2.64 2.75", "Zn -0.09 -2.64 -2.75", "Zn 2.75 -2.65 0.09", "Zn 2.74 0.16 -2.74", "Zn -2.74 0.16 2.74", "Zn -2.87 -0.04 -2.87", "Zn 2.88 -0.05 2.88", "Zn 2.96 2.93 -0.16", "Zn -2.96 2.93 0.15", "Zn -0.16 2.93 2.96", "Zn 0.16 2.94 -2.97", "S -1.35 -3.95 -1.35", "S 1.35 -3.95 1.35", "S -4.07 -1.22 -1.34", "S 1.34 -1.22 4.07", "S 4.07 -1.22 1.34", "S -1.34 -1.22 -4.07"], "highest_saddle": ["Si 0.00 0.00 0.00", "S -0.80 -0.19 -1.90", "S 1.95 -0.36 0.66", "S -0.62 1.87 0.73", "Zn 1.28 -2.48 -0.19", "S -0.75 -2.61 0.78", "Zn -2.58 1.04 -0.63", "Zn 0.44 1.24 2.75", "Zn -2.25 -1.49 2.35", "Zn 0.68 1.21 -3.35", "S 1.99 2.45 -1.91", "S -3.59 -0.29 0.88", "Zn 3.45 1.20 -0.66", "S -0.82 -0.31 3.73", "Zn 0.78 3.93 -0.69", "S 2.15 -3.17 -2.05", "Zn -2.30 -1.83 -3.38"]}, "notes_on_the_results": {"doubts": ["In r²SCAN a form with the displaced host atom further from the guest, or the host further rearranged, lies up to 0.5 eV below the lowest compact form. It isn't the zero here, so the barrier may be too low by that much, or the defect may break up before it travels."]}, "warnings_in_any_run_including_those_set_aside": {"cutoff_below_recommended": "The cutoff of 420 eV is below the recommended 500 eV.", "neb_end_point": "The first end point is at least 0.187 eV higher than another geometry on the same side of the energy maximum, so the barrier from this end point is underestimated.", "lost_moment": "An atom or the cell lost its initial magnetic moment."}, "run_times": ["a first look at one charge, with several r²SCAN relaxations side by side, in our DFT code (65 atoms): 771 s on 16 vCPUs (AMD EPYC).", "a stretch of the search, which is many r²SCAN relaxations and elastic bands, in our DFT code, 7 runs (65 to 217 atoms): 173 to 6,662 s each on 16 vCPUs (AMD EPYC).", "r²SCAN single point, in our DFT code, 2 runs (65 atoms): 43 to 45 s each on 16 vCPUs (AMD EPYC).", "r²SCAN single point, at the higher cutoff and on the finer mesh, in our DFT code, 3 runs (217 atoms): 315 to 428 s each on 16 vCPUs (AMD EPYC).", "relaxations in r²SCAN and then in HSE06, in our DFT code (65 atoms): 166 s on 16 vCPUs (AMD EPYC).", "elastic bands in r²SCAN and then in HSE06, with their ends' relaxations, in our DFT code, 2 runs (65 atoms): 794 to 843 s each on 16 vCPUs (AMD EPYC).", "HSE06 single point, in our DFT code (65 atoms): 143 s on 16 vCPUs (AMD EPYC).", "r²SCAN single points that test a closed shell against spin-polarised states, in our DFT code (217 atoms): 483 s on 16 vCPUs (AMD EPYC).", "r²SCAN and HSE06 single points that test a closed shell against spin-polarised states, in our DFT code, 2 runs (65 atoms): 496 to 786 s each on 16 vCPUs (AMD EPYC, Intel Xeon)."]}